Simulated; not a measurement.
{"series": "Ions by the loss of OiPr from Al(OiPr)ₙ, in the gas", "what_changes": "the number of OiPr ligands, n", "about": "These values are gathered from the members' own records, and the series may have further members that aren't given here. A pair of members is compared in the methods that have both. The methods disagree on it if two put it in opposite orders, each by more than any stated margin, and it's otherwise too close to tell if one is within that margin. Signs are counted likewise. A percentage is null where the mean size is within the margin. Agreement between methods doesn't show that they're right.", "quantities": [{"quantity": "the threshold at 0 K of dissociative attachment, with the electron on what is lost, in eV", "methods_and_checks": ["A threshold is the least energy that an electron has to bring for the parts at rest, with no barrier or resonance calculated, and a negative one means that the step gives out energy. Single points in PySCF, in a triple-zeta basis with diffuse functions (quadruple zeta for CCSD(T)), on ωB97X-D3(BJ) structures, with a shared spin–orbit shift and, unless the value is vertical, zero-point energy. A member may never have been made. Each ion has the lowest form that any start reached. Other isomers weren't searched for, and may lie lower. Thresholds of attachment aren't checked against measurements."], "members": [{"member": "e⁻ + Al(OiPr) → Al + OiPr⁻", "ωB97M-V": 3.42, "PBE0-D3(BJ)": 3.24, "r²SCAN-D4": 3.21, "B2GP-PLYP-D3(BJ)": 3.36, "CCSD(T)": 3.33}, {"member": "e⁻ + Al(OiPr)2 → Al(OiPr) + OiPr⁻", "ωB97M-V": 0.85, "PBE0-D3(BJ)": 1.1, "r²SCAN-D4": 1.22, "B2GP-PLYP-D3(BJ)": 1.08, "CCSD(T)": 1.01}, {"member": "e⁻ + Al(OiPr)3 → Al(OiPr)2 + OiPr⁻", "ωB97M-V": 3.36, "PBE0-D3(BJ)": 3.1, "r²SCAN-D4": 3.05, "B2GP-PLYP-D3(BJ)": 3.26}], "agreement": {"margin": 0.05, "all methods": {"on_each_member's_sign": {"agree": 3, "disagree": 0}, "on_each_pair's_order": {"agree": 3, "disagree": 0}}, "PBE0-D3(BJ) against ωB97M-V": {"on_each_member's_sign": {"agree": 3, "disagree": 0}, "on_each_pair's_order": {"agree": 3, "disagree": 0}, "mean_difference": -0.0633, "mean_absolute_difference_as_percent_of_the_mean_size": 9.0, "mean_absolute_difference_in_changes_between_members_as_percent_of_their_mean_size": 19.8}, "r²SCAN-D4 against ωB97M-V": {"on_each_member's_sign": {"agree": 3, "disagree": 0}, "on_each_pair's_order": {"agree": 3, "disagree": 0}, "mean_difference": -0.05, "mean_absolute_difference_as_percent_of_the_mean_size": 11.7, "mean_absolute_difference_in_changes_between_members_as_percent_of_their_mean_size": 26.5}, "B2GP-PLYP-D3(BJ) against ωB97M-V": {"on_each_member's_sign": {"agree": 3, "disagree": 0}, "on_each_pair's_order": {"agree": 3, "disagree": 0}, "mean_difference": 0.0233, "mean_absolute_difference_as_percent_of_the_mean_size": 5.1, "mean_absolute_difference_in_changes_between_members_as_percent_of_their_mean_size": 12.8}, "CCSD(T) against ωB97M-V": {"on_each_member's_sign": {"agree": 2, "disagree": 0}, "on_each_pair's_order": {"agree": 1, "disagree": 0}, "mean_difference": 0.035, "mean_absolute_difference_as_percent_of_the_mean_size": 5.9, "mean_absolute_difference_in_changes_between_members_as_percent_of_their_mean_size": 9.7}}}, {"quantity": "the threshold at 0 K of dissociative ionisation, in eV", "methods_and_checks": ["A threshold is the least energy that an electron has to bring for the parts at rest, with no barrier or resonance calculated, and a negative one means that the step gives out energy. Single points in PySCF, in a triple-zeta basis with diffuse functions (quadruple zeta for CCSD(T)), on ωB97X-D3(BJ) structures, with a shared spin–orbit shift and, unless the value is vertical, zero-point energy. A member may never have been made. Each ion has the lowest form that any start reached. Other isomers weren't searched for, and may lie lower. The check that follows covers only the members that are marked as within it. On 16 measured thresholds of dissociative ionisation (of halomethanes, three hydrides and three carbonyls), ωB97M-V is off by a mean of 0.25 eV (2.1%), which passes the limit of 3% that was set beforehand, as do its trends."], "members": [{"member": "e⁻ + Al(OiPr) → Al⁺ + OiPr + 2 e⁻", "ωB97M-V": 10.8, "PBE0-D3(BJ)": 10.96, "r²SCAN-D4": 11.04, "B2GP-PLYP-D3(BJ)": 11.02, "CCSD(T)": 11.13}, {"member": "e⁻ + Al(OiPr)2 → Al(OiPr)⁺ + OiPr + 2 e⁻", "ωB97M-V": 11.24, "PBE0-D3(BJ)": 11.21, "r²SCAN-D4": 11.2, "B2GP-PLYP-D3(BJ)": 11.31, "CCSD(T)": 11.42}, {"member": "e⁻ + Al(OiPr)3 → Al(OiPr)2⁺ (rearranged) + OiPr + 2 e⁻", "note": "Al(OiPr)2⁺ has 1 new Al–C contact at a bonding distance (2.24 Å). So this value isn't comparable with an intact ion's.", "ωB97M-V": 11.44, "PBE0-D3(BJ)": 11.25, "r²SCAN-D4": 11.26, "B2GP-PLYP-D3(BJ)": 11.54}], "agreement": {"margin": 0.05, "all methods": {"on_each_member's_sign": {"agree": 3, "disagree": 0}, "on_each_pair's_order": {"agree": 2, "disagree": 0, "too_close_to_tell": 1}}, "PBE0-D3(BJ) against ωB97M-V": {"on_each_member's_sign": {"agree": 3, "disagree": 0}, "on_each_pair's_order": {"agree": 2, "disagree": 0, "too_close_to_tell": 1}, "mean_difference": -0.02, "mean_absolute_difference_as_percent_of_the_mean_size": 1.1, "mean_absolute_difference_in_changes_between_members_as_percent_of_their_mean_size": 54.7}, "r²SCAN-D4 against ωB97M-V": {"on_each_member's_sign": {"agree": 3, "disagree": 0}, "on_each_pair's_order": {"agree": 3, "disagree": 0}, "mean_difference": 0.00667, "mean_absolute_difference_as_percent_of_the_mean_size": 1.4, "mean_absolute_difference_in_changes_between_members_as_percent_of_their_mean_size": 65.6}, "B2GP-PLYP-D3(BJ) against ωB97M-V": {"on_each_member's_sign": {"agree": 3, "disagree": 0}, "on_each_pair's_order": {"agree": 3, "disagree": 0}, "mean_difference": 0.13, "mean_absolute_difference_as_percent_of_the_mean_size": 1.2, "mean_absolute_difference_in_changes_between_members_as_percent_of_their_mean_size": 23.4}, "CCSD(T) against ωB97M-V": {"on_each_member's_sign": {"agree": 2, "disagree": 0}, "on_each_pair's_order": {"agree": 1, "disagree": 0}, "mean_difference": 0.255, "mean_absolute_difference_as_percent_of_the_mean_size": 2.3, "mean_absolute_difference_in_changes_between_members_as_percent_of_their_mean_size": 34.1}}}, {"quantity": "the threshold at 0 K of dissociative attachment, with the electron on what remains, in eV", "methods_and_checks": ["A threshold is the least energy that an electron has to bring for the parts at rest, with no barrier or resonance calculated, and a negative one means that the step gives out energy. Single points in PySCF, in a triple-zeta basis with diffuse functions (quadruple zeta for CCSD(T)), on ωB97X-D3(BJ) structures, with a shared spin–orbit shift and, unless the value is vertical, zero-point energy. A member may never have been made. Each ion has the lowest form that any start reached. Other isomers weren't searched for, and may lie lower. Thresholds of attachment aren't checked against measurements."], "members": [{"member": "e⁻ + Al(OiPr) → Al⁻ + OiPr", "ωB97M-V": 4.82, "PBE0-D3(BJ)": 4.37, "r²SCAN-D4": 4.29, "B2GP-PLYP-D3(BJ)": 4.83, "CCSD(T)": 4.73}, {"member": "e⁻ + Al(OiPr)3 → Al(OiPr)2⁻ + OiPr", "ωB97M-V": 3.42, "PBE0-D3(BJ)": 3.27, "r²SCAN-D4": 3.32, "B2GP-PLYP-D3(BJ)": 3.58}], "agreement": {"margin": 0.05, "all methods": {"on_each_member's_sign": {"agree": 2, "disagree": 0}, "on_each_pair's_order": {"agree": 1, "disagree": 0}}, "PBE0-D3(BJ) against ωB97M-V": {"on_each_member's_sign": {"agree": 2, "disagree": 0}, "on_each_pair's_order": {"agree": 1, "disagree": 0}, "mean_difference": -0.3, "mean_absolute_difference_as_percent_of_the_mean_size": 7.3, "mean_absolute_difference_in_changes_between_members_as_percent_of_their_mean_size": 21.4}, "r²SCAN-D4 against ωB97M-V": {"on_each_member's_sign": {"agree": 2, "disagree": 0}, "on_each_pair's_order": {"agree": 1, "disagree": 0}, "mean_difference": -0.315, "mean_absolute_difference_as_percent_of_the_mean_size": 7.6, "mean_absolute_difference_in_changes_between_members_as_percent_of_their_mean_size": 30.7}, "B2GP-PLYP-D3(BJ) against ωB97M-V": {"on_each_member's_sign": {"agree": 2, "disagree": 0}, "on_each_pair's_order": {"agree": 1, "disagree": 0}, "mean_difference": 0.085, "mean_absolute_difference_as_percent_of_the_mean_size": 2.1, "mean_absolute_difference_in_changes_between_members_as_percent_of_their_mean_size": 10.7}}}]}